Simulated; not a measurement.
{"formula": "Ag2PoSe3", "space_group": "C2/c", "property": "optical response and colour of a metal", "method": {"name": "r²SCAN+rVV10", "program": "dft", "known_error": "In our tests on 21 metals, its reflectance near 633 nm missed the measured one by 4 percentage points in the median, but by 19 to 28 in copper, TiN and AuAl₂, and in an earlier test by 38 in VN."}, "notes": ["The spectrum is that of independent particles, without local fields or spin–orbit coupling. The free electrons' damping isn't calculated, but taken as 0.1 eV. The transitions between bands are smeared by 0.1 eV, and their lifetimes, which would smooth peaks and dips, are left out.", "A reflectance is a flat surface's at normal incidence, and the colour is that of its mirror reflection in daylight. They and ε are means over polarisations. The film is free-standing and has that mean ε, and the sunlight is AM1.5G. The sphere is far smaller than the wavelength, and a value for a range is a mean over photon energy.", "r²SCAN+rVV10 puts the filled d bands of Ag too high, so any transitions from them begin too low, in a true metal by some tenths of an eV.", "The lowest plasmon is taken as the first energy at which ε₁ rises through zero with an ε₂ under 2, or under 5 if that zero is sharp. The strongest peak of energy loss can lie far higher. Over 8 eV ε₁ often grazes zero, so the plasmon can be many eV wide, and another zero could have counted. Its energy hasn't been tested against measurement.", "The remaining notes are on the crystal's structure and ground state.", "Nearly all the compounds of Po from which the hull is built are copies of like elements' compounds, so a missing competing phase is likelier than usual.", "r²SCAN+rVV10 puts Cu's and Ag's filled d levels too high, so such a compound's gap is typically 0.6 to 1.1 eV too narrow, and can close."], "structure": {"cell": {"a": 6.948, "b": 12.079, "c": 7.045, "beta": 109.69}, "sites": [["Ag", "4e", 0, 0.2457, 0.25], ["Ag", "4e", 0, 0.5883, 0.25], ["Po", "4e", 0, 0.9224, 0.25], ["Se", "4c", 0.25, 0.25, 0], ["Se", "8f", 0.239, 0.4151, 0.4908]], "relaxed_in": "r²SCAN+rVV10", "starting_structure": "a guess, made by putting other elements into another crystal's structure, with its cell estimated from like compounds, by learned potentials and a fit to DFT's volumes"}, "values": {"unscreened_plasma_energy_of_free_electrons_eV": 1.55, "least_unscreened_plasma_energy_over_polarisations_eV": 0.89, "polarisation_of_plasmon_and_onset": "in the direction in which the crystal conducts best", "lowest_plasmon_eV": 15.24, "interband_onset_eV": null, "reflectance_percent": {"450 nm": 62, "550 nm": 63, "633 nm": 64, "650 nm": 64}, "permittivity_at_633_nm": {"ε1": -1.8, "ε2": 32}, "interband_ε2": {"0.5 eV": 28, "0.75 eV": 41, "1 eV": 46, "1.25 eV": 41, "1.5 eV": 36, "2 eV": 32, "3 eV": 13, "5 eV": 5.3}, "plasmonic_quality_−ε1/ε2_at_633_nm": 0.06, "colour_CIELAB": {"L*": 84, "a*": 0, "b*": 1, "C*": 1}, "sunlight_absorbed_by_an_opaque_piece_percent": 37, "daylight_through_a_10_nm_film_percent": 16, "width_of_hyperbolic_range_eV": 0.0, "absorption_of_a_small_sphere_in_water_um2_per_um3": {"400 to 700 nm": 14, "700 to 1350 nm": 2.8}, "mean_interband_ε2_from_800_to_2500_nm": 40}, "ground_state": {"method": "r²SCAN+rVV10", "program": "dft", "energy_above_hull_meV_per_atom": 0, "magnetic_order": "none"}, "notes_on_the_results": {"notes": ["The free electrons' plasma energy is 1.55 eV (1.9 at 48° from c, 1.7 along b and 0.9 at 28° from a). The plasmon is given for light polarised in the direction in which the crystal conducts best. That polarisation's ε₁ first rises through zero at 0.18 eV, but with an ε₂ of 102 that is too damped to count as a plasmon. The lowest zero that is sharp, or has little loss, is the plasmon at 15.24 eV.", "Up to 8 eV, the mean ε₂ of the transitions between bands has a local peak of 47 at 1.0 eV. For light polarised in the direction in which the crystal conducts best, the ε₂ of the transitions between bands is already over 1 at 0.3 eV, the lowest energy that is looked at, so no onset is given. A clear window, in which it stays under 1 just above the plasmon, is looked for only where the plasmon lies under 5 eV.", "At 633 nm, by axis, ε is −8.8 + 22i at 47° from c, −8.6 + 26i along b and 12 + 48i at 27° from a.", "The absorption of a small sphere of it in water has no strong, clear peak between 0.5 and 5 eV, but rises to 88 μm² per μm³ by 5 eV. The sphere's plasmon needs ε₁ near −3.5 and a small ε₂.", "From 1.16 eV to 2.11 eV, ε₁ is negative for one polarisation and positive for another, and that is the widest of several such stretches. But to count as hyperbolic it has to be larger in size than ε₂ in both, and no such range is 0.05 eV wide. Within that stretch it comes nearest at 1.72 eV, where ε is −11 + 26i at 51° from c and 27 + 44i at 32° from a.", "The remaining notes are on the crystal's structure and ground state.", "The crystal's relaxation began in space group Cc with 12 atoms in the primitive cell, and ended within 0.03 Å of the higher symmetry of space group C2/c.", "Spin–orbit coupling takes the ground state's density of states at the Fermi level from 0.14 to 0.18 per eV per atom."]}, "run_times": {"this_property": ["r²SCAN+rVV10 single point with independent-particle optics (12 atoms, 240 k-points, 78 empty bands, k·p interpolation between the k-points): 3.9 h on 16 vCPUs (Intel Xeon)."]}}